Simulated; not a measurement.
{"formula": "Sc6InGa", "space_group": "P4/mmm", "property": "Bader charges", "method": {"name": "r²SCAN, with Bader's analysis of the density", "program": "our DFT code", "known_error": "In our tests on over 100 crystals, our DFT code's and VASP's mean charges of an element differed by 0.01 e in the median, and by about 0.3 e at most, in perchlorates, where our DFT code's match a calculation with all the electrons."}, "notes": ["Sites are numbered by element in the order of the structure's list, and are given only where an element's atoms differ by 0.05 e or more.", "A Bader charge is not an oxidation state: in a salt it's usually smaller, and in an alloy it also counts how the atoms share the space.", "Our own script averages the atoms' charges, and gives any maximum of the density on a bond between two like atoms of a non-metal or metalloid to those atoms.", "Electrons between the atoms, as in an electride, count as an atom's unless the density has a maximum there.", "The remaining notes are on the crystal's structure and ground state.", "r²SCAN can give a metal moments that are too large, or that the real one lacks, and can choose the wrong order."], "values": {"mean_charges_e": {"Sc": 0.8, "In": -2.41, "Ga": -2.39}, "charges_of_unlike_sites_e": {"Sc1": 1.03, "Sc2": 0.06, "Sc3": 0.93}, "mean_basin_volumes_Å3": {"Sc": 17.0, "In": 39.6, "Ga": 35.5}}, "structure": {"cell": {"a": 4.459, "c": 8.911}, "sites": [["Sc", "1a", 0, 0, 0], ["Sc", "1b", 0, 0, 0.5], ["Sc", "4i", 0, 0.5, 0.2574], ["In", "1c", 0.5, 0.5, 0], ["Ga", "1d", 0.5, 0.5, 0.5]], "relaxed_in": "r²SCAN", "starting_structure": "a calculated one from the Alexandria database"}, "ground_state": {"method": "r²SCAN", "program": "our DFT code", "energy_above_hull_meV_per_atom": 39, "magnetic_order": "ferromagnetic"}, "run_times": {"this_property": ["Our DFT code, r²SCAN single point with Bader charges (8 atoms, 512 k-points, spin-polarised): 71 s on 4 vCPUs (AMD EPYC)."]}}